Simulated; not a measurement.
{"formula": "NiF2", "space_group": "P4_2/mnm", "property": "dielectric response", "method": {"name": "r²SCAN+U (U = 2.4 eV on Ni) finite displacements for the vibrations and the Born charges, by forces and Berry phases, and HSE06 perturbation theory for the electronic permittivity, at 0 K, in its magnetic order and averaged over that order's domains", "program": "dft", "known_error": "In our tests of this method on magnetic insulators in which HSE06 gave a value, most of them with a U, the electronic permittivity was typically 5% from the measured one (12 crystals, whose mean errors reached 10%), and the static one typically 7% (15, many measured at room temperature, whose mean errors reached 21%)."}, "notes": ["Perturbation theory here doesn't take r²SCAN with spin, so the electronic permittivity is HSE06's, on the same structure.", "The indices and the reflectance, at normal incidence, hold well below the gap and above the vibrations, and the polarisability is by Clausius and Mossotti's relation. A single permittivity is a mean over directions, and the single index and the reflectance follow from the mean electronic permittivity. The principal indices are listed lowest first, and the birefringence is their spread.", "Tensors have x along a and y in the plane of a and b, and a Born tensor is that of the atom at its site's listed position, with a row for each direction of the field.", "The listed frequencies are harmonic, at Γ and transverse, with each degenerate set given once. Stability away from Γ wasn't calculated.", "The remaining notes are on the crystal's structure and ground state.", "In our tests on five chlorides and bromides, the gap in r²SCAN with a U was up to 1.5 eV too narrow. We have tested no fluoride, whose gap may be several eV too narrow.", "r²SCAN+U can choose the wrong magnetic order, or give one to a crystal that really has none."], "structure": {"cell": {"a": 4.663, "c": 3.073}, "sites": [["Ni", "2a", 0, 0, 0], ["F", "4f", 0.303, 0.303, 0]], "relaxed_in": "r²SCAN+U (U = 2.4 eV on Ni)", "starting_structure": "a calculated one from the Materials Project"}, "values": {"static_permittivity": 4.89, "electronic_permittivity": 2.45, "ionic_permittivity": 2.44, "refractive_index": 1.57, "principal_refractive_indices": [1.556, 1.556, 1.589], "birefringence": 0.033, "reflectance_below_the_gap": 0.049, "electronic_polarisability_Å3_per_formula_unit": 2.6, "static_permittivity_tensor": [[4.85, 0, 0], [0, 4.85, 0], [0, 0, 4.98]], "electronic_permittivity_tensor": [[2.42, 0, 0], [0, 2.42, 0], [0, 0, 2.52]], "born_charges_e": [{"site": "Ni", "mean": 2.15, "tensor": [[2.07, 0.18, 0], [0.18, 2.07, 0], [0, 0, 2.31]]}, {"site": "F", "mean": -1.08, "tensor": [[-1.04, -0.45, 0], [-0.45, -1.04, 0], [0, 0, -1.16]]}], "infrared_active_frequencies_cm-1": [224, 291, 372, 445], "permittivity_that_each_adds": [0.68, 0.13, 0.82, 0.81], "other_optical_frequencies_cm-1": [61, 159, 259, 308, 396, 413, 537], "highest_polar_longitudinal_frequency_cm-1": 556}, "measured": ["Measured: refractive index 1.56."], "ground_state": {"method": "r²SCAN+U", "program": "dft", "energy_above_hull_meV_per_atom": 0, "magnetic_order": "antiferromagnetic"}, "notes_on_the_results": {"notes": ["Of the 2.44 that the ions add to the mean permittivity, 0.82 comes from the vibration at 372 cm⁻¹ (kinetic energy 61% F and 39% Ni), 0.81 from that at 445 cm⁻¹ (80% F and 20% Ni) and 0.68 from that at 224 cm⁻¹ (75% F and 25% Ni). The polar vibrations' mean frequency, weighted by what each adds and taken over inverse squares, is 311 cm⁻¹.", "The lowest optical vibration's kinetic energy is 100% F, and the highest one's 100% F.", "The structure's symmetry forbids piezoelectricity.", "For comparison, the crystal was relaxed again and calculated wholly in PBEsol, with a U of 6.2 eV on Ni. Its volume there is 0.6% larger. That gives a mean electronic permittivity of 2.65 and a static one of 5.24, with the lowest vibration at 64 cm⁻¹. That relaxation, and any run in PBEsol with phonons or Berry phases, count in this record's times, but not in its values.", "The remaining notes are on the crystal's structure and ground state.", "The crystal's relaxation began in space group Pnnm with 6 atoms in the primitive cell, and ended within 0.03 Å of the higher symmetry of space group P4_2/mnm."]}, "run_times": {"this_property": ["r²SCAN+U finite-difference Γ-point phonons with their ground state (6 atoms, 128 k-points, spin-polarised): 2.0 min on 16 vCPUs (AMD EPYC).", "r²SCAN+U single point with Berry-phase polarisation, 7 runs (6 atoms, 200 k-points, spin-polarised): 23 to 70 s each on 4 vCPUs (AMD EPYC), summing to 5.7 min.", "HSE06 single point (6 atoms, 48 k-points, spin-polarised): 8 s on 16 vCPUs (AMD EPYC).", "HSE06 DFPT permittivity and Born charges with their ground state (6 atoms, 48 k-points, 192-point k-mesh for the field's response in a reduced basis, 768-point k-mesh for the sum of the electric susceptibility, 36-point k-mesh for the exact exchange in that response, spin-polarised): 18 min on 16 vCPUs (AMD EPYC).", "PBEsol+U single point (6 atoms, 128 k-points, spin-polarised): 9 s on 4 vCPUs (AMD EPYC).", "PBEsol+U relaxation (6 atoms, 128 k-points, spin-polarised, 6 steps): 11 s on 4 vCPUs (AMD EPYC).", "PBEsol+U relaxation (6 atoms, 540 k-points, spin-polarised, 2 steps): 11 s on 16 vCPUs (AMD EPYC).", "PBEsol+U single point with band energies, 3 runs (6 atoms, 540 k-points, spin-polarised): from 12 s (bands at 29 k-points) to 24 s (bands at 253 k-points) on 4 vCPUs (AMD EPYC), summing to 52 s.", "PBEsol+U DFPT Γ-point phonons, permittivity and Born charges with their ground state (6 atoms, 128 k-points, spin-polarised): 83 s on 16 vCPUs (AMD EPYC).", "Together these used 6.2 vCPU-hours."]}}